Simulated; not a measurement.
{"formula": "Ga3O3(PO4)", "space_group": "R3m", "property": "point defect", "of": {"defect": "Si on Ga's site"}, "method": {"name": "HSE06 supercell at one k-point, with the atoms held where r²SCAN left them after a search in PBEsol, and corrected for its size", "program": "VASP 6.6.1, with our DFT code for the band gap and the permittivities, and pydefect 0.10.1 for the correction", "known_error": "Twenty donors' levels were 0.13 eV from measured ones on average, but the eight deeper than 0.1 eV were 0.3 off and the worst 1.2."}, "notes": ["Charges from +1 to −1 were calculated, in a supercell of 88 atoms whose images lie 10.2 Å apart. There, at one mean-value k-point, away from Γ, VASP relaxed eleven defect structures with PBEsol, and then, with r²SCAN, the best at each charge that the defect held. A relaxation stops, often at its first step in the second functional, once it is predicted to gain under 4 meV more in the first or 8 meV in the second, and that gain is counted. One that runs out of steps may have up to 50 meV left. The size correction (after Kumagai and Oba) uses a static permittivity of 7.6 to 9.4 by axis.", "Only the nearest neighbours are listed, so longer bonds may be left out.", "The remaining notes are on the crystal's structure and ground state.", "The gap in r²SCAN is typically 20 to 30% too narrow, by our tests."], "caution": "Some of these results are doubtful; see the notes after them.", "values": {"host_band_gap_eV": 5.43, "stable_charges": [1, 0], "transition_levels": [{"charges": "+1/0", "above_valence_band_eV": 5.37, "below_conduction_band_eV": 0.06, "kind": "shallow donor"}]}, "structure": {"cell": {"a": 7.904, "c": 6.739}, "sites": [["Ga", "9b", 0.1299, 0.8701, 0], ["P", "3a", 0, 0, 0.5894], ["O", "3a", 0, 0, 0.8238], ["O", "9b", 0.207, 0.793, 0.772], ["O", "9b", 0.2265, 0.7735, 0.1965]], "relaxed_in": "r²SCAN", "starting_structure": "a measured one from the Crystallography Open Database"}, "ground_state": {"method": "r²SCAN", "program": "our DFT code", "energy_above_hull_meV_per_atom": 0, "magnetic_order": "none"}, "notes_on_the_results": {"notes": ["VASP then ran HSE06 on three of the defect's structures and on the perfect cell, with the atoms held. Those are the states that were stable in r²SCAN or might become so, and the hybrid hasn't tested any other charge. The valence-band top is the perfect cell's highest level, moved by r²SCAN's step from its k-point to the true top, and the gap of 5.4 eV is HSE06's by our DFT code.", "As the Fermi level rises through the gap, the defect's charge goes from +1 to 0. (+1/0) is shallow: no deeper state of its electron was found, and a hydrogen-like model with a calculated band mass of 0.36 free-electron masses binds it by roughly 0.063 eV. No negative state was found to be stable in the gap (though the crossing (+1/−1) lies only 0.29 eV inside the conduction band).", "Counting from the valence-band top, the study from r²SCAN's energies, in the same gap, has (+1/0) shallow, about 0.063 eV from the conduction-band bottom by a hydrogen-like model.", "At a charge of +1, it has 5 O at 1.69 to 2.10 Å, where Ga had 5 O at 1.86 to 2.14 Å.", "In HSE06 some of the charge is in a band at a charge of 0, so that state is left out.", "At a charge of −1 the extra electrons spread widely from each of the search's usual starting structures that settled in PBEsol, whose conduction band lies too low. So four distorted starting structures were relaxed again at a k-point where that band lies 1.03 eV higher. The lowest structure that kept those electrons localised was relaxed in r²SCAN at the usual k-point, and kept them there too.", "These further numbers aren't settled. A state at a charge of 0 isn't counted, since some of the charge is in a band. If it is counted, then by HSE06's own states, at +1, 0 and −1, (+1/0) lies 0.18 eV inside the conduction band. The energy of so spread an electron depends on the cell. At its one k-point, the perfect crystal's lowest empty level lies 0.57 eV above the conduction-band bottom, and the electron gains up to 0.13 eV by exchange with itself.", "A shallow level's depth isn't the hybrid's own, since the model takes its mass and permittivity from the study in r²SCAN. HSE06 often makes so wide a gap too narrow, by a few tenths of an eV or, in the widest, by over 2 eV, so levels may lie further from one edge or both than is given, and one just inside the true gap may be missed."]}, "run_times": {"this_property": ["Our DFT code, r²SCAN single point (11 atoms, 100 k-points): 9 s on 4 vCPUs (AMD EPYC).", "Our DFT code, HSE06 single point with band energies (11 atoms, 54 k-points, bands at 3 k-points): 27 s on 16 vCPUs (AMD EPYC).", "Our DFT code, r²SCAN single point with band energies (11 atoms, 160 k-points, bands at 4 k-points): 14 s on 4 vCPUs (AMD EPYC).", "Our DFT code, r²SCAN DFPT Γ-point phonons, permittivity and Born charges with their ground state (11 atoms, 100 k-points, further k-points of its own for the field's response): 19 s on 16 vCPUs (AMD EPYC).", "pydefect, finite-size charge corrections, 18 runs: 2 to 4 s each on 4 vCPUs, summing to 46 s.", "Its runs, timed or not, include those on the perfect crystal, and the semilocal search for the defect's structures."]}}